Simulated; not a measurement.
{"material": "amorphous Sb₃₇Ge₂₁Te₄₂", "family": "selector and phase-change alloys", "design": {"base": "Te", "second": "Ge", "second_percent": 21, "third": "Sb", "third_percent": 37, "fourth": null, "fourth_percent": 0}, "nominal_atomic_percent": {"Ge": 21.0, "Sb": 37.0, "Te": 42.0}, "method": "One cell of this glass, which learned potentials quenched from the melt and DFT then relaxed. One cell's values scatter about the glass's. The melts were cooled under a load, which was chosen to bring six trial glasses near their measured densities. So fast a quench leaves more disorder than a real glass has, and the composition may really crystallise or unmix. VASP then calculated the cells in r²SCAN+rVV10 at one k-point, without spin. A cell counts as relaxed if no force is over 0.15 eV/Å. A learned potential proposes how the ions follow a strain or a field, and directions in which it slides are pinned. That can leave one cell's modulus a fifth too high. The moduli are Voigt's averages, an upper bound. Neighbours are counted within 0.4 Å of the sum of their covalent radii but not across four-membered rings, and their means are over the atoms. The mean bond length averages each kind of bond's median. The formation energy is from the elements' crystals and molecules, whose runs had their own cutoff and k-meshes, with no correction. The electrons' responses are plain r²SCAN's. The spectrum is of independent electrons on a finer mesh, with the empty bands raised by HSE06's shift. Tauc's line is fitted where α is 100,000 to 400,000 per cm. The index is at 1550 nm, from that spectrum alone. The index leaves out the defects' absorption, below the Tauc gap or under 0.25 eV in r²SCAN. A nearly gapless cell's index can be a fifth from the others'.", "check_against_measurements": {"summary": "Against measurements on chalcogenide films and glasses, this method's mean error, and its root-mean-square error in a change, were: density 3% low and 4% (32 cases, and 1 with no value); Young's modulus 14% low and 20% (32 cases); index 7% high and 11% (18 cases); dielectric constant κ 4% high and 24% (8 cases, and 2 with no value); Tauc gap 22% low and 29% (27 cases). Over amorphous materials of all sorts, they were 1% high and 2% for 50 bond lengths, and 1% high and 13% for 53 coordination numbers. Between like materials the Tauc gap did no better than predicting no change. There were too few cases to judge dielectric constant κ. No formation energy or thermal conductivity was compared.", "properties": {"density": {"bar": "met", "least_change_taken_as_resolved": "10%"}, "Young's modulus": {"bar": "missed, with an error in a change of 20%, against a bar of 13% and 44% for predicting no change", "least_change_taken_as_resolved": "22%"}, "refractive index": {"bar": "missed, with an error in a change of 11%, against a bar of 3.5% and 22% for predicting no change", "least_change_taken_as_resolved": "13%"}, "mean bond length": {"bar": "missed, with an error in a change of 2.7% among films, against a bar of 2% and 22% for predicting no change", "least_change_taken_as_resolved": "4%"}, "mean coordination number": {"bar": "missed, with an error in a change of 13% (15% among films), against a bar of 10% and 69% for predicting no change", "least_change_taken_as_resolved": "17%"}}, "failed": {"Tauc gap, between like materials": "an error in a change of 29%, against a bar of 9% and 24% for predicting no change"}}, "atoms_in_the_cell": {"Ge": 21, "Sb": 36, "Te": 41}, "density_g_per_cm3": 5.791, "youngs_modulus_gpa": 25.914, "mean_coordination": 2.98, "mean_bond_length_angstrom": 2.814, "formation_energy_ev_per_atom": 0.057, "bulk_modulus_gpa": 23.293, "shear_modulus_gpa": 9.856, "failures": [], "structure_from_the_learned_potential": {"cubic_cell_side_angstrom": 14.563, "positions_angstrom": {"Ge": [[3.027, 10.246, 2.333], [10.272, 6.965, 13.631], [2.366, 12.675, 11.329], [11.732, 4.482, 9.193], [11.638, 10.483, 7.264], [2.377, 10.175, 11.479], [1.264, 6.478, 4.949], [5.504, 10.783, 13.468], [13.075, 4.323, 12.209], [4.316, 8.162, 2.633], [9.896, 3.135, 2.365], [0.071, 7.516, 12.235], [5.572, 8.143, 4.831], [10.361, 5.419, 3.293], [14.316, 5.466, 1.04], [4.577, 13.047, 10.339], [5.441, 1.118, 5.706], [9.633, 7.442, 9.221], [4.466, 0.779, 9.497], [12.948, 12.867, 9.865], [11.636, 8.951, 2.919]], "Sb": [[8.476, 13.953, 8.939], [4.652, 3.636, 0.972], [6.13, 1.768, 13.855], [12.439, 4.541, 6.629], [5.606, 4.139, 11.895], [9.088, 2.383, 14.302], [14.092, 10.484, 0.2], [4.035, 1.32, 3.377], [10.296, 13.193, 12.742], [5.071, 14.145, 1.28], [8.848, 6.276, 5.408], [3.201, 8.0, 6.249], [7.076, 10.247, 9.992], [9.187, 14.446, 4.726], [0.493, 9.383, 2.664], [7.071, 5.158, 1.474], [6.436, 11.263, 4.373], [7.603, 9.801, 0.252], [3.924, 5.724, 13.594], [1.903, 10.425, 7.384], [1.68, 3.495, 7.874], [6.083, 5.9, 9.192], [11.756, 12.468, 3.652], [8.799, 3.661, 6.673], [10.475, 0.664, 7.209], [13.316, 1.395, 0.947], [14.449, 11.603, 4.313], [6.935, 13.478, 6.205], [2.528, 0.139, 13.134], [5.77, 7.505, 0.506], [14.374, 1.046, 12.802], [0.889, 8.902, 9.67], [3.42, 11.889, 0.249], [5.927, 3.719, 7.033], [0.185, 2.756, 4.23], [1.518, 0.148, 4.289]], "Te": [[11.292, 11.021, 1.147], [2.943, 2.168, 11.093], [9.11, 4.695, 9.46], [3.401, 6.625, 8.734], [12.126, 6.45, 10.933], [12.937, 5.895, 3.601], [11.154, 7.306, 6.992], [3.647, 11.684, 4.433], [1.088, 2.989, 1.429], [7.355, 12.794, 2.138], [5.036, 11.47, 8.326], [11.999, 4.143, 0.026], [0.463, 13.664, 1.843], [12.932, 7.892, 14.354], [13.247, 13.067, 12.662], [0.965, 13.275, 9.225], [12.422, 13.137, 6.787], [7.317, 8.23, 7.886], [1.002, 5.021, 12.727], [9.565, 7.472, 1.829], [2.672, 4.107, 5.273], [11.83, 1.827, 3.688], [1.967, 8.974, 13.76], [9.681, 11.412, 9.217], [4.765, 9.008, 11.585], [12.935, 10.168, 10.085], [14.071, 9.409, 6.148], [7.907, 2.307, 3.919], [10.103, 10.437, 4.744], [12.947, 2.496, 10.372], [0.087, 5.891, 7.776], [10.303, 14.458, 0.684], [9.515, 0.864, 11.339], [2.519, 6.291, 2.341], [8.039, 5.166, 13.18], [6.533, 12.797, 12.079], [3.301, 0.552, 7.172], [13.988, 1.945, 7.123], [9.081, 9.209, 12.525], [5.995, 5.522, 4.411], [6.692, 2.068, 9.331]]}}, "structure_relaxed_by_dft": {"cubic_cell_side_angstrom": 14.728, "positions_angstrom": {"Ge": [[3.124, 10.439, 2.277], [10.511, 7.121, 13.803], [2.275, 12.826, 11.444], [11.899, 4.288, 9.34], [11.875, 10.232, 7.341], [2.41, 10.295, 11.662], [1.297, 6.578, 5.008], [5.659, 11.134, 13.654], [13.311, 4.333, 12.391], [4.323, 8.275, 2.481], [10.356, 3.077, 2.336], [0.151, 7.592, 12.352], [5.435, 8.278, 4.716], [10.569, 5.461, 3.333], [14.232, 5.615, 1.11], [4.535, 13.208, 10.457], [5.492, 1.415, 5.749], [9.822, 7.446, 9.442], [4.474, 0.789, 9.553], [12.986, 12.935, 9.91], [11.894, 8.984, 2.668]], "Sb": [[8.284, 14.082, 8.703], [4.686, 3.907, 1.108], [5.574, 1.788, 14.021], [12.785, 4.243, 6.776], [5.675, 4.065, 12.092], [8.43, 2.061, 14.604], [14.262, 10.715, 0.105], [4.167, 1.226, 3.308], [10.139, 13.736, 12.593], [5.581, 14.049, 1.617], [9.065, 6.443, 5.465], [3.236, 8.095, 6.39], [7.255, 10.466, 10.094], [9.377, 14.658, 4.76], [0.524, 9.655, 2.583], [7.27, 5.28, 1.297], [6.361, 10.964, 5.189], [7.789, 9.916, 0.15], [4.014, 5.81, 13.71], [1.964, 10.577, 7.552], [1.976, 3.686, 7.925], [6.107, 6.071, 9.441], [11.897, 12.526, 3.725], [8.812, 3.812, 6.656], [10.555, 0.688, 7.333], [13.547, 1.345, 1.094], [14.671, 11.819, 4.337], [6.948, 13.888, 6.113], [2.607, 0.161, 13.195], [5.879, 7.626, 0.37], [14.56, 1.038, 13.13], [0.927, 8.987, 9.795], [3.618, 12.27, 0.349], [5.941, 3.944, 7.147], [0.352, 2.833, 4.319], [1.66, 0.188, 4.331]], "Te": [[11.498, 11.241, 1.091], [2.819, 2.156, 11.047], [9.252, 4.705, 9.416], [3.468, 6.863, 8.996], [12.368, 6.352, 10.98], [13.098, 6.118, 3.618], [11.412, 7.34, 7.277], [3.599, 11.575, 4.647], [1.014, 3.097, 1.441], [7.34, 11.986, 2.744], [5.032, 11.537, 8.502], [12.058, 4.164, 14.693], [0.623, 13.888, 1.885], [13.071, 8.076, 14.422], [13.079, 13.391, 12.838], [0.872, 13.349, 9.271], [12.419, 13.313, 6.902], [7.393, 8.267, 8.177], [1.086, 5.081, 12.842], [9.704, 7.555, 1.768], [2.865, 4.29, 5.231], [12.134, 1.845, 3.99], [1.933, 9.029, 13.922], [9.536, 11.481, 8.656], [4.884, 9.317, 11.866], [13.107, 10.205, 10.196], [14.356, 9.558, 6.166], [8.148, 2.263, 3.744], [10.53, 10.26, 4.743], [13.022, 2.332, 10.732], [0.142, 5.89, 7.776], [9.276, 14.071, 0.506], [9.58, 1.706, 12.047], [2.491, 6.455, 2.351], [8.147, 5.053, 13.195], [6.551, 13.154, 12.147], [3.385, 0.579, 7.201], [14.509, 1.961, 7.293], [9.258, 9.336, 12.552], [6.31, 5.786, 4.385], [6.721, 2.09, 9.318]]}}, "run_times": ["melt and quench on a learned NEP in LAMMPS, and an anneal on PET-MAD-S 1.6, 6 runs (98 to 102 atoms): 804 to 1,618 s each on 4 vCPUs (AMD EPYC, Intel Xeon).", "r²SCAN+rVV10 relaxation in VASP, 6 runs (98 to 102 atoms): 771 to 1,585 s each on 16 vCPUs (AMD EPYC).", "r²SCAN response to a field in VASP (98 atoms): 3,416 s on 16 vCPUs (AMD EPYC).", "r²SCAN+rVV10 force constants in VASP (98 atoms): 512 s on 16 vCPUs (AMD EPYC).", "r²SCAN+rVV10 elastic constants in VASP, 6 runs (98 to 102 atoms): 996 to 1,717 s each on 16 vCPUs (AMD EPYC).", "HSE06 levels in VASP, 4 runs (98 to 102 atoms): 137 to 325 s each on 16 vCPUs (AMD EPYC, Intel Xeon).", "r²SCAN optical spectrum in VASP, 4 runs (98 to 102 atoms): 518 to 724 s each on 16 vCPUs (AMD EPYC).", "r²SCAN response to a field in VASP, with no result, 3 runs: 64 to 8,994 s each on 16 vCPUs (AMD EPYC, Intel Xeon)."]}